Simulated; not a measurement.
{"formula": "K3MnO3Se", "space_group": "R3c", "property": "effective masses", "method": {"name": "r²SCAN without spin–orbit coupling or phonons, as the bare bands' conductivity masses, averaged over each edge's carriers at 300 K", "program": "The DFT code and BoltzTraP2 26.3.1"}, "notes": ["A carrier's mass is the harmonic mean over directions.", "The distance to the next band is the least at one k-point, among the states within 0.1 eV of the edge.", "The moments are held in their order, which a real crystal may have lost at 300 K. Another order, even of nearly the same energy, can halve or double a heavy mass.", "Coordinates of k are in the reciprocal axes of the conventional cell.", "The remaining notes are on the crystal's structure and ground state.", "r²SCAN can choose the wrong magnetic order, or give one to a crystal that really has none."], "caution": "Some of these results are doubtful; see the notes after them.", "values": {"electron_mass_mₑ": 28, "electron_masses_by_direction_mₑ": {"in the ab plane": 40, "along c": 18}, "electron_density_of_states_mass_mₑ": 19, "effective_density_of_conduction_states_at_300_K_per_cm3": 2.1e+21, "conduction_bottom_at": "near k = (0, 0, 1.14)", "distance_to_the_next_conduction_band_of_its_spin_eV": 0.37, "hole_mass_mₑ": 33, "hole_masses_by_direction_mₑ": {"in the ab plane": 36, "along c": 28}, "hole_density_of_states_mass_mₑ": 22, "effective_density_of_valence_states_at_300_K_per_cm3": 2.6e+21, "valence_top_at": "zone-boundary point k = (0, 0, 1.5)", "distance_to_the_next_valence_band_of_its_spin_eV": 0.0}, "structure": {"cell": {"a": 9.592, "c": 13.222}, "sites": [["K", "18b", 0.0047, 0.3204, 0], ["Mn", "6a", 0, 0, 0.292], ["O", "18b", 0.0057, 0.1707, 0.8255], ["Se", "6a", 0, 0, 0.1157]], "relaxed_in": "r²SCAN", "starting_structure": "a calculated one, made by putting other elements into a structure from the Materials Project or the Crystallography Open Database and relaxing it with the learned potential PET-OMat"}, "ground_state": {"method": "r²SCAN", "program": "dft", "energy_above_hull_meV_per_atom": 23, "magnetic_order": "antiferromagnetic"}, "notes_on_the_results": {"notes": ["The valence band comes within 0.02 eV of its top at a point near k = (0, 0, 1.14) too.", "Two bands of one spin meet at the valence top, to within 5 meV.", "The remaining notes are on the crystal's structure and ground state.", "Without a U, the gap in r²SCAN of a compound with moments on an open d shell can be several times too narrow."], "on_the_method": {"known_error": "We have no test on magnets or on bands as narrow as its electrons' and holes', whose masses depend strongly on the functional, and whose real carriers often hop as small polarons."}}, "run_times": {"this_property": ["r²SCAN single point with band energies, 5 runs (16 atoms, 112 k-points, spin-polarised): from 21 s (bands at 1 k-point) to 5.6 min (bands at 320 k-points) on 16 vCPUs (Intel Xeon), summing to 9.8 min.", "BoltzTraP2, band interpolation and Boltzmann transport (16 atoms, 10 bands, 112 irreducible k-points): 3 s on 4 vCPUs (AMD EPYC).", "Together these used 2.6 vCPU-hours."]}}